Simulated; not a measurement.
{"material": "amorphous Zn₇₀Zr₂₂In₈ oxide", "nominal_atomic_percent": {"In": 3.54, "O": 55.75, "Zn": 30.97, "Zr": 9.73}, "how_its_cells_were_made": "The learned potential PET-MAD-S 1.6 cooled 6 melts of about 102 atoms (starting temperature 3300 to 4000 K) at 73 to 89 K/ps, with its pressure corrected to DFT's, to 45% of their starting temperature, and then to 300 K in a few ps. VASP, in r²SCAN+rVV10 without spin, then relaxed each glass's atoms and volume at 0 K. Springs kept the hot anions from pairing. So fast a quench leaves more disorder than a real glass has, and the composition may really crystallise or unmix.", "cell": "Number 4 of 6. One cell's values scatter about the glass's.", "atoms_in_the_cell": {"In": 2, "O": 54, "Zn": 31, "Zr": 10}, "structure": {"method": "A learned potential's quench, last relaxed in r²SCAN+rVV10 by our DFT code.", "cubic_cell_side_angstrom": 10.63, "positions_angstrom": {"In": [[1.54, 10.4, 9.94], [3.35, 9.99, 2.56]], "O": [[8.72, 9.31, 8.08], [9.6, 9.7, 5.43], [1.31, 1.92, 5.2], [0.84, 1.09, 0.78], [5.49, 4.93, 2.16], [8.61, 1.45, 6.32], [5.49, 2.13, 1.07], [0.84, 6.21, 7.47], [4.03, 9.65, 4.56], [5.4, 8.22, 10.29], [5.37, 9.59, 2.25], [6.98, 0.02, 0.16], [1.85, 4.54, 2.85], [10.37, 3.47, 7.41], [3.42, 6.93, 2.1], [5.57, 2.84, 9.02], [4.59, 5.59, 9.96], [3.31, 0.99, 9.78], [0.62, 0.89, 8.27], [4.08, 3.56, 4.2], [9.61, 1.93, 3.78], [5.38, 6.74, 4.49], [1.37, 10.09, 3.39], [0.06, 4.75, 5.19], [0.18, 7.46, 3.11], [0.23, 3.97, 10.3], [6.06, 0.04, 8.21], [2.58, 9.07, 0.76], [8.49, 6.75, 6.0], [7.4, 4.61, 4.37], [3.42, 1.06, 6.47], [3.26, 1.47, 2.7], [6.82, 9.7, 5.28], [7.74, 4.47, 7.28], [6.34, 6.98, 7.7], [2.75, 3.64, 7.38], [3.28, 3.55, 0.21], [5.07, 4.83, 6.67], [2.8, 6.25, 5.09], [9.2, 5.47, 2.17], [9.34, 6.05, 9.05], [8.42, 1.92, 9.11], [5.93, 1.94, 6.19], [1.66, 8.95, 6.02], [4.41, 8.88, 7.02], [8.91, 10.15, 2.68], [8.59, 8.16, 0.43], [3.09, 7.24, 8.63], [6.84, 1.56, 3.44], [8.42, 2.91, 1.42], [7.29, 7.71, 2.72], [0.68, 8.69, 9.24], [7.21, 4.87, 10.41], [1.6, 6.34, 0.3]], "Zn": [[4.31, 3.09, 6.12], [4.43, 5.99, 8.0], [1.75, 1.98, 7.12], [7.35, 5.95, 8.88], [7.17, 5.8, 2.81], [8.16, 8.6, 6.34], [1.9, 5.03, 6.28], [10.18, 2.69, 5.53], [7.31, 1.35, 1.48], [3.41, 8.01, 5.62], [2.68, 1.83, 0.9], [3.54, 2.88, 8.97], [9.19, 8.17, 2.32], [1.61, 8.08, 7.69], [1.76, 4.48, 0.93], [2.15, 0.09, 5.19], [0.41, 8.74, 4.55], [9.94, 0.03, 7.13], [8.18, 3.2, 3.38], [1.53, 7.68, 1.8], [10.31, 2.45, 9.09], [5.67, 8.67, 8.42], [5.29, 0.93, 9.93], [5.06, 2.25, 3.06], [7.91, 0.05, 9.1], [5.84, 8.6, 3.9], [9.51, 8.08, 9.41], [0.73, 5.82, 9.34], [10.62, 0.61, 2.46], [2.22, 2.81, 3.79], [0.13, 5.49, 3.43]], "Zr": [[5.08, 10.61, 6.28], [9.7, 5.32, 6.93], [8.27, 0.41, 4.44], [6.62, 5.76, 5.83], [5.41, 4.03, 0.34], [3.57, 7.23, 10.57], [9.05, 4.49, 0.49], [3.86, 5.56, 3.51], [7.18, 2.55, 7.62], [6.74, 8.83, 0.99]]}}, "density": {"method": "The volume that VASP's r²SCAN+rVV10 gave after the learned potential's quench.", "known_error": "It was 4% from the measured density (root mean square) in 45 oxide glasses and dense films.", "g_per_cm3": 5.58}, "thermal_conductivity": {"method": "Calculated by the harmonic theory of Allen and Feldman, in r²SCAN+rVV10 without spin, by our plane-wave PAW DFT code. That relaxed the cell's atoms again at its volume, to 0.003 eV/Å, and found its force constants by perturbation theory, at 500 eV and Γ. They were interpolated to 4×4×4 wavevectors, with the long-ranged forces of the Born charges. A mode's diffusivity sums its couplings to the others by the heat flux, and we gave that sum's delta function a Gaussian's standard deviation of 0.98 meV, which is four spacings of the lower half of the modes. The modes have Bose–Einstein statistics, and the structure is frozen at every temperature. Anharmonicity, the long free paths of sound waves, any electrons' heat and a film's interfaces are left out.", "known_error": "It usually reads low, and it failed its check on films. For about 55 bulk oxide glasses at room temperature, it gave a median 0.8 of the measured value, and 0.65 to 1.1 for eight in ten. About a quarter of those were measured as diffusivities, which we multiplied by our own heat capacities. For 19 oxide and nitride films the median was 0.8 too, but that range was 0.5 to 1.6, and it predicted the changes between one laboratory's films no better than assuming none. In–Zn and In–Ga–Zn oxides read 0.45 to 0.75, and no oxide of Hf or Zr could be checked. Other temperatures are nearly unchecked, and the cold values can be much lower still, as Si₃N₄'s was at 100 K.", "at_300_k_w_per_m_k": 0.882, "along_x_y_and_z_at_300_k_w_per_m_k": [0.881, 0.868, 0.896], "by_temperature_w_per_m_k": {"100 K": 0.503, "150 K": 0.66, "200 K": 0.764, "250 K": 0.834, "300 K": 0.882, "400 K": 0.939, "500 K": 0.969, "600 K": 0.987}}, "dielectric_response": {"method": "Perturbation theory in r²SCAN+rVV10 by our DFT code, on a shifted 2×2×2 mesh, with the ions' part from the harmonic modes at Γ. One soft mode can dominate that part in a cell.", "known_error": "These weren't themselves checked against measurements. In 356 oxide cells both constants were a median 2% above those of a method in VASP, whose static constant erred by about 25% against measured oxides. That one was 1.6 to 1.8 times too high for five of nine films with much La or Zr, and only 0.4 to 0.6 of the four highest measured constants, those of Nb₂O₅, SrTa₂O₆, LaLuO₃ and a bismuth borate.", "electronic_dielectric_constant": 4.26, "static_dielectric_constant": 17.5, "mean_born_charges_e": {"In": 3.21, "O": -2.27, "Zn": 2.14, "Zr": 4.98}}, "run_times": ["r²SCAN+rVV10 relaxation, perturbation theory with a field and Allen–Feldman sums in our DFT code (97 atoms): 537 s on 16 vCPUs (AMD EPYC)."]}